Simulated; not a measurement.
{"property": "adsorption energy", "adsorbate": "hexyne", "adsorbate_name": "3-hexyne", "adsorbate_formula": "C6H10", "surface": "bare monoclinic WO₃(001)", "series": ["Adsorption of hexyne on bare oxides, changing the oxide"], "definition": "The energy of the slab with one adsorbate, less those of the relaxed clean slab and the free adsorbate, so that a negative one means binding. It has no zero-point, thermal or spin–orbit term.", "method": "Plane-wave PAW DFT, with a dipole correction and Gaussian smearing of 0.01 eV, extrapolated to none. r²SCAN+rVV10 relaxed the slabs at a cutoff of 570 eV with a shifted 2×2 mesh. rev-vdW-DF2, RPBE-D3 and HSE06-D3 are self-consistent single points on those structures, at 510 eV. D3 is the dftd3 library's, with zero damping for RPBE and Becke–Johnson damping for HSE06. The free adsorbate is in a box, at Γ, relaxed from a conformer that the learned potential OrbMol chose. The DFT code's cutoffs are the middle of a smooth edge, and its single points have its search for lower electronic states. The slab's runs have no spin, and that with the adsorbate was tested for a magnetic state. This state may have a partly filled band, so it and the clean slab also had single points with a shifted 4×4 mesh. Those lower its energy in r²SCAN+rVV10 by 0.21 eV (16% of the first value), and give the values here. The structures were relaxed on the first mesh, from which the levels, moments and other properties come too. The lowest few structures were ranked again on the denser mesh, which gives the other relaxed structures' energies.", "slab": "The slab was cut from the bulk crystal, with 4 layers of octahedra, of which the lowest 2 are held. Half of the outer W keep their upright O. Its back is bare and relaxed. Its cell has 96 O and 32 W, and one adsorbate on one side, which is 0.92 per nm².", "search": "The learned potential PET-MAD with D3 and another learned potential proposed poses from 240 starts and 48 further moves. DFT took a few steps in 10 trials, and went on to relax 4. The search was for the whole molecule, and didn't look for its reactions, whose products may lie much lower. Starts were put in contact, so a barrier may lie between the gas and a structure here.", "known_errors": "Against 25 measured energies of small molecules on bare MgO, TiO₂ and ZnO, r²SCAN+rVV10 passed our check. It missed them by 0.12 eV on average (20% of their mean), always binding too strongly, and changes between like cases by 0.08 eV (23%). The other methods' errors in the energies were 9% in rev-vdW-DF2, 17% in RPBE-D3, 24% in HSE06-D3 and 19% in ωB97M-V. In 76 adsorptions of molecules on silicon and, less often, its oxide and nitride, mostly weak ones, the mean differences from our values corrected to CCSD(T) were 8% (0.05 eV) for r²SCAN+rVV10, 10% for rev-vdW-DF2, 12% for ωB97M-V, 15% for RPBE-D3 and 17% for HSE06-D3. In 70 random cases, two searches that were at least as thorough as this one differed by over 0.05 eV in five (by up to 1.2 eV, or about 50%), and in a sixth only one of them found a minimum with the molecule whole. So a lower structure is missed in a few per cent or more. In 25 cases, 1.3 to 2 times the area moved the energy by 0.02 eV on average (1%), and 0.19 at most. In 27 cases on nine crystalline faces, a slab half as thick again moved it by 0.01 eV on average (1%) and 0.08 at most, but on rutile TiO₂(110) the thickness moved it by up to 0.3 eV (12%).", "notes": ["The crystal's relaxed lattice is up to 2.5% from the measured one (Acta Cryst. B 25, 1420), and the slab's W planes lie 3 to 4% further apart than in that relaxed crystal."], "doubts": ["Some of these results are doubtful; see the notes after them."], "why_null": {"HSE06-D3": "It was run only on the first mesh, which is too coarse for this state."}, "energy_from_the_free_adsorbate_on_the_first_mesh_which_is_too_coarse_eV": {"r²SCAN+rVV10": -1.35, "rev-vdW-DF2": -1.31, "RPBE-D3": -0.8, "HSE06-D3": -1.25}, "in_r²SCAN+rVV10": {"geometry": {"about": "A bond here is a distance within 0.4 Å of the sum of two covalent radii, or 0.3 Å with H.", "binding": "2 of its C are each bonded to 1 O of the surface.", "bonds_to_the_surface": {"adsorbate C (which had bonds to 2 C) to surface O (which had bonds to 1 W)": {"ang": [1.35], "bond_index_ICOBI": [1.05]}, "adsorbate C (which had bonds to 2 C) to surface O (which had bonds to 2 W)": {"ang": [1.38], "bond_index_ICOBI": [1.02]}}, "height_of_its_lowest_C_over_the_outermost_O_ang": 0.06, "its_most_changed_bonds_free_and_adsorbed_ang": {"C–C": [[1.205, 1.35], [1.453, 1.498], [1.453, 1.484], [1.532, 1.529]]}, "largest_move_in_the_slab_but_for_H_ang": {"O": 0.54}, "shortest_distance_to_its_periodic_images_ang": 5.49}, "parts_of_the_energy_on_the_first_mesh_eV": {"straining_the_slab": 3.38, "straining_the_adsorbate": 2.65, "between_its_periodic_images_without_the_slab": 0.0, "joining_the_two_in_those_shapes": -7.38}, "rVV10's_term_within_the_whole_eV": -0.5, "bader_charges_e": {"net_on_the_adsorbate's_atoms": 1.39, "at_its_closest_bonds_before_and_after": {"surface O (which had bonds to 1 W)": [-0.8, -1.12], "adsorbate C (which had bonds to 2 C)": [-0.21, 0.55], "surface O (which had bonds to 2 W)": [-1.11, -1.21]}}, "dipole_of_the_free_adsorbate_debye": 0.13, "shift_of_the_vacuum_level_on_adsorption_eV": -1.38, "other_relaxed_structures": [{"binding": "Its H is near enough to the surface's W for a long or partial bond.", "closest_bonds": ["adsorbate H (which had bonds to 1 C) to surface W (which had bonds to 5 O), 2.56 Å"], "energy_from_the_same_zero_eV": -0.75}], "structure": {"about": "In Å, from the slab's nearest atom, with z along the outward normal.", "cell_ang": [[10.416, 0.0, 0.0], [-0.042, 10.416, 0.0], [0.0, 0.0, 40.0]], "adsorbate": ["C -3.29 2.47 1.67", "C -2.09 2.95 0.85", "C -1.29 1.86 0.20", "C -0.58 0.90 0.82", "C -0.40 0.67 2.28", "C -1.08 -0.61 2.76", "H -3.97 1.88 1.06", "H -3.83 3.33 2.05", "H -2.97 1.85 2.51", "H -1.41 3.55 1.47", "H -2.43 3.68 0.10", "H 0.68 0.61 2.48", "H -0.77 1.54 2.82", "H -2.16 -0.56 2.59", "H -0.89 -0.77 3.82", "H -0.69 -1.47 2.21"], "nearest_atoms_of_the_slab": ["O 0.00 0.00 0.00", "O -1.27 1.76 -1.18", "O -5.48 0.32 0.23", "O -1.37 4.25 -2.02", "W -2.63 2.89 -2.26", "O -0.36 5.56 0.20", "O -3.81 1.61 -1.55", "O -5.07 5.02 0.12", "O -3.97 4.11 -2.27", "W 0.12 0.17 -1.88", "W -5.25 0.33 -1.45", "O 1.39 1.53 -1.71", "W -0.05 5.56 -1.46", "O -1.42 -0.85 -2.23", "W -5.16 5.44 -1.51", "O -3.75 6.72 -1.60", "O 1.25 4.12 -1.54", "O -6.49 1.73 -1.91"]}}, "orbital_levels_from_the_vacuum_eV": {"about": "A thin slab's edges differ from a thick crystal's, and may be those of either face. An empty level within 1.2 eV of the vacuum is left out.", "r²SCAN+rVV10": {"clean_slab_over_the_whole_zone": {"highest_filled": -8.24, "lowest_empty": -6.9}, "free_adsorbate": {"highest_filled": -6.05}, "clean_slab_on_the_mesh": {"highest_filled": -8.37, "lowest_empty": -6.31}, "with_the_adsorbate_on_the_mesh": {"highest_filled": -4.94, "lowest_empty": -4.93, "shares_of_those_on_the_adsorbate": [0.0, 0.0]}}, "HSE06": {"clean_slab_over_the_whole_zone": {"highest_filled": -8.99, "lowest_empty": -6.78}, "free_adsorbate": {"highest_filled": -6.67}, "clean_slab_on_the_mesh": {"highest_filled": -9.12, "lowest_empty": -6.17}, "with_the_adsorbate_on_the_mesh": {"highest_filled": -5.07, "lowest_empty": -5.05, "shares_of_those_on_the_adsorbate": [0.0, 0.0]}}}, "notes_on_the_results": {"doubts": ["In HSE06, the DFT code gave the warning gap_may_close for the slab with the adsorbate.", "With the adsorbate the slab has little or no gap in r²SCAN+rVV10, so the energy may depend more than usual on the cell, the mesh and the functional."]}, "runs_below": "They are those on the slab with its adsorbate, and any that ran out of memory. The references' had like inputs, and are left out with their warnings. The first steps were stopped after six on purpose, which the DFT code can call a failure.", "run_times": ["run in the DFT code that needed more memory: 30 s on 8 vCPUs (AMD EPYC).", "relaxations with a learned potential, and not DFT (144 atoms): 43 s on one shared H100.", "search for poses with the learned potential PET-MAD-S 1.6.0 and D3 (144 atoms): 2,707 s on 16 vCPUs (AMD EPYC).", "r²SCAN+rVV10 first steps from several poses in the DFT code, 3 runs (144 atoms): 704 to 2,762 s each on 8 vCPUs (AMD EPYC, Intel Xeon).", "r²SCAN+rVV10 relaxation, 4 runs (144 atoms): 574 to 1,659 s each on 8 vCPUs (AMD EPYC, Intel Xeon).", "r²SCAN+rVV10 single point, 3 runs (144 atoms): 1,002 to 2,107 s each on 16 vCPUs (AMD EPYC, Intel Xeon).", "rev-vdW-DF2 and RPBE single points (144 atoms): 199 s on 8 vCPUs (AMD EPYC).", "run in the DFT code that needed more memory, 2 runs: 2,183 to 2,785 s each on 16 vCPUs (Intel Xeon).", "HSE06 single point (144 atoms): 2,249 s on 32 vCPUs (Intel Xeon).", "r²SCAN+rVV10 single point, 3 runs (144 atoms): 306 to 397 s each on 32 vCPUs (AMD EPYC).", "rev-vdW-DF2 single point (144 atoms): 81 s on 32 vCPUs (AMD EPYC).", "RPBE single point (144 atoms): 185 s on 32 vCPUs (AMD EPYC)."]}